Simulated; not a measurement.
{"formula": "Ca3V2O8", "space_group": "R-3m", "property": "Seebeck coefficient against doping and temperature", "of": {"carriers": "holes"}, "method": {"name": "Boltzmann equation at a constant relaxation time, on HSE06's bands with spin–orbit coupling, as our own script fitted them to its levels and r²SCAN's", "program": "The DFT code and BoltzTraP2 26.3.1", "known_error": "In our only tests with gaps over 1 eV in r²SCAN, on three oxides and TiCoSb, whose gaps reach 2.2 eV, it fell short of all 14 measured coefficients, typically by a third."}, "notes": ["BoltzTraP2 interpolated the bands from 131 k-points that symmetry leaves distinct, and misses further points near the edges by about 1 meV.", "Each mass is that of one parabolic band with as many holes and the same conductivity or Seebeck coefficient.", "While one sign of carrier conducts, the coefficient depends on how the relaxation time changes with energy, and not on its length. The second set of values has scattering in proportion to the density of states, which in doped crystals missed measurements by more, nearly always falling short, and sometimes had the wrong sign.", "Doping only moves the Fermi level in the static crystal's bands, which is crude at 10²¹ per cm³. Phonon drag and polarons are left out, and whether the crystal can be so doped or so heated isn't calculated.", "The remaining notes are on the crystal's structure and ground state.", "In our tests on thirteen oxides of pentavalent V, the gap in r²SCAN was from 13% narrower than the measured one to 30% wider, and more often wider."], "caution": "Some of these results are doubtful; see the notes after them.", "values": {"net_doping_per_cm3": [1e+18, 1e+19, 1e+20, 1e+21], "seebeck_coefficient_microvolt_per_K": {"300 K": [646, 448, 254, 106], "600 K": [756, 557, 361, 184], "900 K": [815, 616, 419, 229]}, "seebeck_coefficient_with_scattering_by_density_of_states_microvolt_per_K": {"300 K": [597, 400, 207, 32], "600 K": [680, 482, 285, 104], "900 K": [738, 540, 342, 155]}, "seebeck_coefficient_by_axis_microvolt_per_K": {"a": {"300 K": [643, 445, 249, 94], "600 K": [741, 543, 346, 168], "900 K": [799, 601, 403, 214]}, "c": {"300 K": [821, 627, 457, 269], "600 K": [905, 706, 506, 286], "900 K": [900, 701, 502, 295]}}, "conductivity_over_relaxation_time_1e18_per_ohm_m_s": {"300 K": [0.013, 0.13, 1.3, 11], "600 K": [0.011, 0.11, 1.1, 9.9], "900 K": [0.009, 0.09, 0.89, 8.4]}, "conductivity_over_relaxation_time_by_axis_1e18_per_ohm_m_s": {"a": {"300 K": [0.019, 0.19, 1.9, 15], "600 K": [0.015, 0.15, 1.5, 13], "900 K": [0.011, 0.11, 1.1, 10]}, "c": {"300 K": [0.00075, 0.0075, 0.079, 2.3], "600 K": [0.0029, 0.029, 0.31, 4.1], "900 K": [0.0042, 0.042, 0.42, 4.6]}}, "fermi_level_below_the_valence_band_top_eV": {"300 K": [-0.13, -0.07, -0.01, 0.09], "600 K": [-0.32, -0.21, -0.08, 0.06], "900 K": [-0.55, -0.37, -0.19, 0.0]}, "conductivity_mass_in_electron_masses": {"300 K": [2.2, 2.2, 2.2, 2.6], "600 K": [2.6, 2.6, 2.6, 2.9], "900 K": [3.1, 3.1, 3.2, 3.4]}, "seebeck_mass_in_electron_masses": {"300 K": [3.3, 3.3, 3.2, 3.9], "600 K": [3.8, 3.8, 3.8, 4.2], "900 K": [4.0, 4.0, 4.0, 4.1]}, "highest_power_factor_over_relaxation_time_1e10_W_per_m_K2_s": {"300 K": 12, "600 K": 33, "900 K": 44}, "doping_at_that_power_factor_per_cm3": {"300 K": 1e+21, "600 K": 1e+21, "900 K": 1e+21}, "seebeck_coefficient_at_that_power_factor_microvolt_per_K": {"300 K": 106, "600 K": 184, "900 K": 229}, "gap_of_these_bands_eV": 5.04}, "structure": {"cell": {"a": 5.523, "c": 18.821}, "sites": [["Ca", "3a", 0, 0, 0], ["Ca", "6c", 0, 0, 0.1962], ["V", "6c", 0, 0, 0.4038], ["O", "6c", 0, 0, 0.3145], ["O", "18h", 0.1642, 0.8358, 0.1005]], "relaxed_in": "r²SCAN", "starting_structure": "a calculated one from the Materials Project"}, "ground_state": {"method": "r²SCAN", "program": "dft", "energy_above_hull_meV_per_atom": 2, "magnetic_order": "none"}, "notes_on_the_results": {"notes": ["The bands are r²SCAN's, corrected by a fit to HSE06's own levels at 37 k-points. Near the edges the fit misses a point that is left out of it by about 5 meV, on average.", "The bands have a gap of 5.04 eV, against a gap of 3.87 eV in r²SCAN with spin–orbit coupling.", "Within 0.3 eV of their top, the valence bands have maxima at Γ (one valley), at the zone-boundary point k = (0, 0, 1.5) (one valley, 0.16 eV lower) and at the zone-boundary point k = (0, 0, 1.5) (one valley, 0.18 eV lower). Here k is in the reciprocal axes of the conventional cell. Valleys with a barrier of under 15 meV between them count as one.", "The values without an axis are for grains of all orientations side by side. It can conduct under 5% as well along c as it does at best, so the coefficient there is of little use.", "The highest power factor is sought among the dopings of 10¹⁷ to 10²¹ per cm³ that give the coefficient the carriers' own sign, and leave the Fermi level within 0.5 eV of the gap. At 300, 600 and 900 K it is still rising at one of those limits."]}, "run_times": {"this_property": ["r²SCAN+SOC single point with band energies, 3 runs (13 atoms, 4×4×4 k-mesh): from 9 s (bands at 24 k-points) to 29 s (bands at 121 k-points) on 16 vCPUs (AMD EPYC), summing to 55 s.", "r²SCAN+SOC single point with band energies (13 atoms, 4×4×4 k-mesh, bands at 5 k-points): 16 s on 4 vCPUs (AMD EPYC).", "Gaussian-process model of a hybrid's correction to the bands, 3 runs: 1 to 2 s each on 4 vCPUs (AMD EPYC), summing to 5 s.", "HSE06+SOC single point with band energies, 2 runs (13 atoms, 25 k-points, light settings): 69 s (bands at 18 k-points) and 72 s (bands at 14 k-points) on 16 vCPUs (AMD EPYC).", "BoltzTraP2, band interpolation and Boltzmann transport (13 atoms, 11 bands, 131 irreducible k-points): 6 s on 4 vCPUs (AMD EPYC).", "BoltzTraP2, band interpolation and search for valleys (13 atoms, 11 bands, 131 irreducible k-points): 3 s on 4 vCPUs (AMD EPYC).", "Together these used 54 vCPU-minutes."]}}